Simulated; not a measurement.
{"step": "CH2OH* → CH2* + OH*", "face": "ε-TaN(10-11)", "about": "Part of a network of reactions for the thermal atomic layer deposition of TaN on itself. The slab was cut from the crystal at rev-vdW-DF2's lattice (a = 5.210, c = 2.913 Å), and is 9.2 Å thick, with its lowest 58% of atoms held and N outermost. In rev-vdW-DF2 it had the lowest surface energy of 12 endings with the film's own formula, of 4 low-index faces that aren't polar, each in its smallest cell. In rev-vdW-DF2's tests of this slab with Cl, CO and an adatom, a finer k-mesh than the energies' moved an energy of adsorption by up to 0.02 eV (0.7%), a wider cell (where the site was the same) by 0.006 eV (0.3%), and more held layers by 0.03 eV (1.1%), where the percentages are of those energies' mean size. Vibrations are taken on a rigid slab, so by the reduced mass the stretch of a bond to one of its N, other than H's, can be a quarter or more too low. The film is taken to be this form of the crystal, though it may grow in another, or be amorphous.", "method": "Plane-wave PAW DFT in our DFT code. rev-vdW-DF2 made the structures and vibrations, from starts that learned potentials proposed, and r²SCAN+rVV10, optB88-vdW and RPBE are single points on those structures. optB88-vdW is close kin to rev-vdW-DF2, so their agreement shows little, and RPBE has no dispersion, so it binds large fragments too weakly. A star marks what is adsorbed. Each fragment is alone in its cell on a clean face, where a film that grows is crowded and rough. Energies are electronic, with no zero-point energy unless they say so. The slab is Ta48N48, with its lowest 56 atoms held, in a cell of 1.12 nm² by 25 Å, with a dipole correction. Its k-mesh is 2×2 shifted for structures and 3×3 shifted for energies, which are extrapolated from a Gaussian smearing of 0.2 eV. Each energy had a search for lower electronic states. rev-vdW-DF2's also tested for a magnet, and the other methods have spin only where it found one. Wavenumbers are with the slab held still, so by the reduced mass the stretch of a bond to one of its atoms is too low, by up to about half where that atom is much the lighter. Reactants and products are each at their lowest found, and apart, from runs that aren't among those timed here. Atoms count as bonded within 1.22 times the sum of their covalent radii plus 0.1 Å, and hollows of different stacking aren't told apart.", "search": "The learned potential PET-MAD began 18 scans and 40 guesses with the bonds half made, and refined the lowest, which it also tried at 24 other places. Another learned potential climbed from 32 copies of the lowest tops. DFT tried 3 of the lowest paths, and a lower one may exist. Moves between sites and conformers are taken to be faster than the step. One calculator jumped between all these structures, which is the likely cause of any warning on its trajectory's energy.", "known_errors": ["Against 15 barriers of small molecules on Ru, Rh, Ir and NiAl, derived from measurements (three are those of functionals that match molecular beams, one of them RPBE), the mean absolute error was 0.41 eV (46% of the mean size) in rev-vdW-DF2, 0.50 (55%) in r²SCAN+rVV10, 0.35 (39%) in optB88-vdW and 0.16 (18%) in RPBE. On average rev-vdW-DF2 put the 7 from the gas 0.56 eV (77%) too low, the 5 splittings on the surface 0.29 eV (31%) too low and the 3 recombinations 0.28 eV (22%) too high. In rev-vdW-DF2, 29 differences between them of over 0.2 eV (0.87 on average) were 58% off, and 86% had the right sign. So rev-vdW-DF2 missed our pass mark (0.2 eV and 25%, with differences under 50% off and 85% right in sign). RPBE met it. Trends between faces are barely tested. No measured case had a halogen, a precursor or a large ligand, or was on Mo or a silicide.", "A random 162 steps were searched again on PET-MAD alone, about three times as hard and from another seed. In rev-vdW-DF2 its top was over 0.1 eV lower (about 14% of a typical barrier) in 24, and that much higher in 11. Only 10 of the lower ones were converged saddles that lead to the products, and those were at most 0.5 eV lower.", "As a test of the program alone, VASP made r²SCAN+rVV10 single points on the same structures for 1099 steps of smaller fragments without spin. Its barriers differed from our DFT code's by a mean 0.004 eV (0.6% of their mean size), and by at most 0.03."], "outcome": "The top is a saddle that was converged on DFT's forces, with a negative curvature along its mode. DFT relaxations from its two sides gave the structures before and after it. Those could stop at 0.05 eV/Å, so either may be a shelf and no true minimum.", "top_above_the_reactants_eV": {"rev-vdW-DF2": 0.42, "r²SCAN+rVV10": 0.46, "optB88-vdW": 0.37, "RPBE": 0.42, "range": "0.09 eV, 22% of their mean size (0.09 eV without RPBE)"}, "reaction_energy_eV": {"rev-vdW-DF2": -2.12, "r²SCAN+rVV10": -2.26, "optB88-vdW": -2.16, "RPBE": -2.04, "range": "0.22 eV, 10% of their mean size (0.14 eV without RPBE)", "signs": "agree"}, "rates": {"about": "By transition-state theory, at kT/h over the highest in free energy of the top and the two sides, with no tunnelling, diffusion or count of equivalent paths. Where two fragments meet, a constant is per site, and is to be multiplied by both coverages. The adsorbate's atoms vibrate harmonically on a rigid slab, with imaginary modes and those under 50 cm⁻¹ raised to that, which understates the entropy of what is loosely bound.", "°C": [200, 300, 400], "forward": {"rev-vdW-DF2_zero_point_change_to_the_top_eV": -0.09, "rev-vdW-DF2_prefactor_over_the_top_at_300_°C_per_s": "8.2e+12", "log10_rate_constant_per_s": {"rev-vdW-DF2": [9.4, 10.0, 10.5], "r²SCAN+rVV10": [8.9, 9.6, 10.2], "optB88-vdW": [9.9, 10.5, 10.9], "RPBE": [9.3, 10.0, 10.5], "range": [1.0, 0.9, 0.7], "range_without_RPBE": [1.0, 0.9, 0.7]}}, "backward": {"rev-vdW-DF2_zero_point_change_to_the_top_eV": 0.03, "rev-vdW-DF2_prefactor_over_the_top_at_300_°C_per_s": "1.1e+13", "log10_rate_constant_per_s": {"rev-vdW-DF2": [-14.3, -9.5, -6.1], "r²SCAN+rVV10": [-16.2, -11.1, -7.5], "optB88-vdW": [-14.2, -9.4, -6.0], "RPBE": [-13.5, -8.8, -5.6], "range": [2.7, 2.3, 1.9], "range_without_RPBE": [2.0, 1.7, 1.5]}}}, "in_rev-vdW-DF2": {"apart": {"CH2OH*": "C to 2 Ta; O to 1 Ta", "CH2*": "C to 3 Ta; H to 1 Ta", "OH*": "O to 2 Ta"}, "along_the_path": {"before": {"eV_against_the_top_on_the_structures_mesh": -0.42, "parting_C1–O4_Å": 1.49, "bonded": "C to 2 Ta; O to 1 Ta"}, "top": {"eV_against_the_top_on_the_structures_mesh": 0.0, "parting_C1–O4_Å": 1.94, "bonded": "C to 2 Ta; O to 1 Ta"}, "after": {"eV_against_the_top_on_the_structures_mesh": -1.13, "parting_C1–O4_Å": 2.75, "bonded": "C to 2 Ta; O to 1 Ta"}}, "at_the_top": {"bonds_to_the_slab_Å": {"C1–Ta(s)": [2.27, 2.48], "O4–Ta(s)": [2.03]}, "own_bonds_Å": {"C1–H2": 1.09, "C1–H3": 1.09, "O4–H5": 0.98}, "bader_charge_e": -0.72, "bader_charges_e": {"C1": -0.36, "H2": 0.06, "H3": 0.06, "O4": -1.03, "H5": 0.56}, "work_function_eV": {"clean": 4.28, "with_it": 4.09}, "d_band_centre_of_the_bonded_atoms_when_clean_eV": 0.93, "largest_move_of_a_slab_atom_Å": 0.09, "wavenumbers_cm-1": "458i 124 181 225 415 495 574 600 678 864 993 1307 3002 3089 3549", "structure_Å": "C1 0.00 0.00 0.92; H2 -0.49 -0.81 1.47; H3 0.73 0.52 1.55; O4 -1.39 1.26 1.41; H5 -2.23 0.79 1.60; Ta(s) 0.33 -0.80 -1.18; Ta(s) -0.92 1.84 -0.48"}}, "run_times": ["a search for a fragment's poses with the learned potential PET-MAD (101 atoms): 348 s on 16 vCPUs (Intel Xeon).", "a search for a step's saddles with the learned potential PET-MAD (101 atoms): 1,741 s on 16 vCPUs (Intel Xeon).", "rev-vdW-DF2 search for a saddle and its ends in our DFT code, with the learned potential PET-MAD choosing the steps (101 atoms): 1,566 s on 16 vCPUs (AMD EPYC).", "rev-vdW-DF2 relaxation of a slab in our DFT code (96 atoms): 72 s on 16 vCPUs (AMD EPYC).", "rev-vdW-DF2 single point on a slab in our DFT code, with a search for lower electronic states, 3 runs (96 to 101 atoms): 51 to 3,164 s each on 16 vCPUs (Intel Xeon).", "r²SCAN+rVV10 single point on a slab in our DFT code, with a search for lower electronic states, 2 runs (96 to 101 atoms): 514 to 981 s each on 16 vCPUs (Intel Xeon).", "optB88-vdW single point on a slab in our DFT code, with a search for lower electronic states, 2 runs (96 to 101 atoms): 78 to 420 s each on 16 vCPUs (AMD EPYC, Intel Xeon).", "RPBE single point on a slab in our DFT code, with a search for lower electronic states, 2 runs (96 to 101 atoms): 120 to 153 s each on 16 vCPUs (AMD EPYC, Intel Xeon).", "searches for saddles and their ends with a learned potential, and not DFT (101 atoms): 30 s on one shared H100.", "rev-vdW-DF2 force constants of an adsorbate by finite differences in our DFT code (101 atoms): 904 s on 16 vCPUs (AMD EPYC)."]}